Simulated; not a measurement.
{"formula": "InGa7As8", "space_group": "F-43m", "property": "core-level shift in X-ray photoemission", "of": {"line": "As 3d", "reference": "arsenic, in space group 166"}, "method": {"name": "r²SCAN without spin–orbit coupling, with a core electron taken out of one atom in a supercell of 64 atoms, and the valence electrons relaxed (ΔSCF). Our own script subtracts the reference crystal's result", "program": "VASP 6.6.1, with our DFT code and pydefect 0.10.1 for a charged supercell's images", "known_error": "In our tests on 31 lines of mostly covalent crystals with a gap and no oxygen or halogen, it missed the measured shifts by 0.3 eV on average, usually too high, and by about 0.9 in diamond, AlN and ZnS, while in ionic oxides most shifts were about 1 eV too high."}, "notes": ["The hole leaves the supercell charged. The screening part includes a correction of +0.15 eV for its periodic images, with the electrons' permittivity of 12.0 that our DFT code gives in r²SCAN.", "Counted from the valence band's top, as the known error's measurements of such crystals are too, a shift tells as much of that top as of the atom's charge. Counted from the Fermi level, as most spectra are, the line would lie higher by up to that top's real distance from the conduction band. The top is r²SCAN's, whose error differs between kinds of state, so a small shift between two crystals with unlike tops may be the functional's.", "The sites of As are numbered as the structure lists them, and a value without a site is the mean over its atoms.", "A positive shift is a higher binding energy than the reference's. The initial-state part is from the level's depth in the ground state, and the screening part is positive where the hole is screened less well than in the reference. Satellites, vibrations and surfaces are left out.", "The level's depth is from the crystal's own cell, and the screening part from two runs of the supercell with the same settings, with the hole and without. There the hole's atom is a species of its own, and the others may have softer PAW files.", "The reference was calculated at its measured structure."], "caution": "Some of these results are doubtful; see the notes after them.", "structure": {"cell": {"a": 11.448}, "sites": [["In", "4a", 0, 0, 0], ["Ga", "4b", 0.5, 0.5, 0.5], ["Ga", "24g", 0.0001, 0.25, 0.25], ["As", "16e", 0.1298, 0.1298, 0.1298], ["As", "16e", 0.625, 0.625, 0.625]], "relaxed_in": "r²SCAN", "starting_structure": "an ordered model of a disordered alloy, made by putting other elements into a structure from the Materials Project or the Crystallography Open Database and relaxing it with the learned potential PET-OMat"}, "values": {"binding_energy_from_the_valence_band_top_eV": 40.45, "binding_energy_shift_eV": -1.25, "initial_state_part_eV": -1.52, "screening_part_eV": 0.27, "binding_energy_from_the_valence_band_top_by_site_eV": {"As1": 40.35, "As2": 40.54}, "binding_energy_shift_by_site_eV": {"As1": -1.35, "As2": -1.16}, "initial_state_part_by_site_eV": {"As1": -1.62, "As2": -1.42}, "screening_part_by_site_eV": {"As1": 0.28, "As2": 0.26}, "counted_from": "the valence band's top", "reference_counted_from": "the Fermi level"}, "ground_state": {"method": "r²SCAN", "program": "our DFT code", "energy_above_hull_meV_per_atom": 14, "magnetic_order": "none"}, "notes_on_the_results": {"notes": ["In the supercell of the reference, arsenic, the hole raises the Fermi level by 0.2 eV, so these energies may all be too low by up to that much.", "The remaining notes are on the crystal's structure and ground state.", "At its size, the gap in r²SCAN is typically 20 to 40% too narrow, by our tests, and can be under half the real one."]}, "run_times": {"this_property": ["Our DFT code, r²SCAN DFPT permittivity and Born charges with their ground state (16 atoms, 5×5×5 k-mesh, further k-points of its own for the field's response): 63 s on 16 vCPUs (AMD EPYC).", "pydefect, image-charge correction: 2 s on 4 vCPUs (Intel Xeon).", "Its runs, timed or not, include those on its reference."]}}